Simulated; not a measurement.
{"formula": "MgIr2Si2", "space_group": "I4/mmm", "property": "optical response and colour of a metal", "method": {"name": "r²SCAN", "program": "dft", "known_error": "In our tests on 21 metals, its reflectance near 633 nm missed the measured one by 4 percentage points in the median, but by 19 to 28 in copper, TiN and AuAl₂, and in an earlier test by 38 in VN."}, "notes": ["The spectrum is that of independent particles, without local fields or spin–orbit coupling. The free electrons' damping isn't calculated, but taken as 0.1 eV. The transitions between bands are smeared by 0.1 eV, and their lifetimes, which would smooth peaks and dips, are left out.", "A reflectance is a flat surface's at normal incidence, and the colour is that of its mirror reflection in daylight. They and ε are means over polarisations. The film is free-standing and has that mean ε, and the sunlight is AM1.5G. The sphere is far smaller than the wavelength, and a value for a range is a mean over photon energy.", "The lowest plasmon is taken as the first energy at which ε₁ rises through zero with an ε₂ under 2, or under 5 if that zero is sharp. The strongest peak of energy loss can lie far higher. Over 8 eV ε₁ often grazes zero, so the plasmon can be many eV wide, and another zero could have counted. Its energy hasn't been tested against measurement."], "caution": "The crystal's structure or ground state is in some doubt; see the notes after the results.", "structure": {"cell": {"a": 4.058, "c": 9.557}, "sites": [["Mg", "2a", 0, 0, 0], ["Ir", "4d", 0, 0.5, 0.25], ["Si", "4e", 0, 0, 0.3786]], "relaxed_in": "r²SCAN", "starting_structure": "a calculated one from the Alexandria database"}, "values": {"unscreened_plasma_energy_of_free_electrons_eV": 4.75, "least_unscreened_plasma_energy_over_polarisations_eV": 4.43, "polarisation_of_plasmon_and_onset": "along c", "lowest_plasmon_eV": 18.7, "interband_onset_eV": null, "reflectance_percent": {"450 nm": 47, "550 nm": 50, "633 nm": 47, "650 nm": 47}, "permittivity_at_633_nm": {"ε1": 7.8, "ε2": 14}, "interband_ε2": {"0.5 eV": 13, "0.75 eV": 19, "1 eV": 17, "1.25 eV": 20, "1.5 eV": 16, "2 eV": 15, "3 eV": 10, "5 eV": 9.5}, "colour_CIELAB": {"L*": 75, "a*": -2, "b*": 2, "C*": 3}, "sunlight_absorbed_by_an_opaque_piece_percent": 48, "daylight_through_a_10_nm_film_percent": 24, "width_of_hyperbolic_range_eV": 0.0, "absorption_of_a_small_sphere_in_water_um2_per_um3": {"400 to 700 nm": 17, "700 to 1350 nm": 6.5}, "mean_interband_ε2_from_800_to_2500_nm": 18}, "ground_state": {"method": "r²SCAN", "program": "dft", "energy_above_hull_meV_per_atom": 48, "magnetic_order": "none"}, "notes_on_the_results": {"notes": ["The free electrons' plasma energy is 4.75 eV (4.4 across c and 5.3 along c). The plasmon is given for light polarised along c, where the crystal conducts best. That polarisation's ε₁ first rises through zero at 2.28 eV, but with an ε₂ of 8.2 that is too damped to count as a plasmon. The lowest zero that is sharp, or has little loss, is the plasmon at 18.70 eV.", "Up to 8 eV, the mean ε₂ of the transitions between bands has local peaks of 20 at 1.2 eV, 20 at 2.2 eV and 11 at 4.5 eV. For light polarised along c, the ε₂ of the transitions between bands is already over 1 at 0.3 eV, the lowest energy that is looked at, so no onset is given. A clear window, in which it stays under 1 just above the plasmon, is looked for only where the plasmon lies under 5 eV.", "At 633 nm, by axis, ε is 13 + 16i across c and −3.4 + 9.6i along c. Depending on the polarisation, it reflects 45% across c and 50% along c, a contrast of 5 points.", "Between 0.5 and 5 eV, a small sphere of it in water absorbs with its most prominent peak at 3.28 eV, where its cross-section for each volume is 34 μm² per μm³ and ε is −0.09 + 6.5i for the polarisation that absorbs most. By 5 eV that cross-section has risen further, to 45. The sphere's plasmon needs ε₁ near −3.5 and a small ε₂.", "From 0.90 eV to 2.27 eV, ε₁ is negative for one polarisation and positive for another, and that is the widest of several such stretches. But to count as hyperbolic it has to be larger in size than ε₂ in both, and no such range is 0.05 eV wide. Within that stretch it comes nearest at 1.76 eV, where ε is 9.2 + 14i across c and −6.7 + 12i along c.", "The remaining notes are on the crystal's structure and ground state.", "Another structure of this formula, one from Alexandria in space group P4/nmm, lies 21 meV per atom below the crystal."]}, "run_times": {"this_property": ["r²SCAN single point with independent-particle optics (5 atoms, 864 k-points, 62 bands, k·p interpolation between the k-points): 33 s on 4 vCPUs (AMD EPYC)."]}}